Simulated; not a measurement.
{"formula": "Na3Ag(NO3)4", "space_group": "R32", "property": "relaxed structure and formation energy", "method": {"name": "r²SCAN", "program": "dft", "known_error": "On oxides and halides in our tests, it missed measured formation enthalpies by 0.07 eV per atom and volumes by 1% on average. Its competing phases and elements may have used any of our builds. Put on one zero, their energies agreed within 0.13 meV per atom in nine of ten, but about one magnetic run in fifty ended in another state."}, "notes": ["A learned potential took the relaxation's first steps, and DFT finished it. No distortion of lower symmetry was looked for, except any that an order of spins or orbitals brings, so the crystal may be unstable against one.", "The hull is built from a list of measured and predicted phases of these elements, in the same method. Most of those were relaxed by a learned potential and then loosely by DFT, which in a few left the potential's cell as it was.", "In our tests the cohesive energies of 22 transition metals missed by 0.4 eV per atom on average, and a compound carries its elements' errors in proportion.", "A label such as N1 counts that element's sites, in the structure's order.", "The formation energy is relative to bcc Na, fcc Ag, N₂ molecules and O₂ molecules.", "Our list of phases has no other structure of this formula, so none was compared.", "r²SCAN puts Cu's and Ag's filled d levels too high, so such a compound's gap is typically 0.8 to 1.5 eV too narrow, and can close."], "values": {"formation_energy_eV_per_atom": -0.816, "energy_above_hull_meV_per_atom": 9, "cohesive_energy_eV_per_atom": 3.78, "band_gap_eV": 2.8, "gap_is_direct": false, "least_direct_gap_eV": 2.81, "density_g_per_cm3": 2.79, "volume_Å3_per_atom": 12.66, "magnetic_order": "none", "dimensions_of_bonding": 3, "is_polar": false, "nearest_neighbours_Å": {"N–O": 1.25, "Na–O": 2.33, "Ag–O": 2.51}, "neighbours": {"Na": "6 O (2 at 2.33, 2 at 2.37 and 2 at 2.38 Å) [NaO₆ octahedron, angles 74 to 106°]", "Ag": "6 O at 2.51 Å [distorted AgO₆ trigonal prism]", "N1 and N2": "3 O at 1.25 to 1.26 Å", "O1 and O2": "1 N at 1.25 Å and 2 Na at 2.37 to 2.38 Å", "O3": "1 N at 1.26 Å, 1 Na at 2.33 Å and 1 Ag at 2.51 Å"}, "shortest_distances_of_other_pairs_Å": {"Na–Na": 3.8}, "lowest_mixture_of_other_formulas": [{"formula": "NaNO3", "space_group": "R-3c", "share_of_atoms": 0.75, "formation_energy_eV_per_atom": -1.001, "structure_is_from": "the Materials Project"}, {"formula": "AgNO3", "space_group": "Pbca", "share_of_atoms": 0.25, "formation_energy_eV_per_atom": -0.3, "structure_is_from": "the Materials Project"}], "energy_above_that_mixture_meV_per_atom": 9}, "structure": {"cell": {"a": 10.232, "c": 8.38}, "sites": [["Na", "9d", 0.5214, 0, 0], ["Ag", "3a", 0, 0, 0], ["N", "3b", 0, 0, 0.5], ["N", "9e", 0.478, 0, 0.5], ["O", "9e", 0.5997, 0, 0.5], ["O", "9e", 0.8778, 0, 0.5], ["O", "18f", 0.0219, 0.2109, 0.8272]], "relaxed_in": "r²SCAN", "before_relaxation": {"source": "a calculated one from the Alexandria database", "space_group": "R32", "cell": {"a": 10.418, "c": 8.622}, "sites": [["Na", "9d", 0.5188, 0, 0], ["Ag", "3a", 0, 0, 0], ["N", "3b", 0, 0, 0.5], ["N", "9e", 0.4806, 0, 0.5], ["O", "9e", 0.6016, 0, 0.5], ["O", "9e", 0.8784, 0, 0.5], ["O", "18f", 0.0249, 0.2116, 0.8283]]}}, "notes_on_the_results": {"notes": ["Through its 6 O, Na shares edges with 2 Na, and corners with 2 Ag and 6 N. Through its 6 O, Ag shares corners with 6 Na and 6 N. Through its 3 O, N1 shares corners with 6 Na. Through its 3 O, N2 shares corners with 4 Na and 2 Ag.", "No moments survive from a start with parallel spins.", "The band gap is indirect, from a point near k = (0, 1, 0.27) to the zone-boundary point k = (0, 1, 0.5). At their nearest, the two edges' k-points lie 0.17 Å⁻¹ apart. The least direct gap lies at a point near k = (0, 1, 0.38). Here k is in the reciprocal axes of the conventional cell."]}, "run_times": {"relaxation_and_ground_state": ["The learned potential PET-MAD, first guess at the structure, which DFT may not use (20 atoms): 14 s on 4 vCPUs (AMD EPYC).", "r²SCAN single point, 2 runs (20 atoms): 14 s (54 k-points, spin-polarised) and 15 s (160 k-points) on 4 vCPUs (AMD EPYC).", "r²SCAN relaxation (20 atoms, 54 k-points, 6 steps): 5 s on 16 vCPUs (AMD EPYC).", "r²SCAN single point with band energies (20 atoms, 54 k-points, bands at 45 k-points): 11 s on 16 vCPUs (Intel Xeon).", "r²SCAN single point with band energies (20 atoms, 54 k-points, bands at 23 k-points): 14 s on 4 vCPUs (AMD EPYC).", "Together these used 8.1 vCPU-minutes."]}}